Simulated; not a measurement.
{"formula": "Si3N4", "space_group": "P6_3/m", "property": "point defect", "of": {"defect": "interstitial Mg"}, "method": {"name": "r²SCAN supercell at one k-point, searched from several starting structures in PBEsol, corrected for its size, and set against HSE06's band edges, with the energies of the states that are stable or nearly so from a larger supercell of 168 atoms", "program": "VASP 6.6.1, with our DFT code for the band edges and the permittivity, and pydefect 0.10.1 for the correction", "known_error": "This sort of defect wasn't checked systematically, but donors' levels deeper than 0.1 eV were 0.4 eV from measured ones on average, and anion vacancies' 0.6 eV; formation energies were 0.5 eV off for Schottky and Frenkel pairs, nearly all in halides, and a like calculation of neutral oxygen vacancies was 0.8 eV off; those tests had no larger supercell."}, "notes": ["Charges from +2 to 0 were calculated, in a supercell of 84 atoms whose images lie 9.6 Å apart. There, at one mean-value k-point, away from Γ, VASP relaxed seven defect structures with PBEsol, and then, with r²SCAN, the best at each charge that the defect held. A relaxation stops, often at its first step in the second functional, once it is predicted to gain under 4 meV more in the first or 8 meV in the second, and that gain is counted. One that runs out of steps may have up to 50 meV left. The size correction (after Kumagai and Oba) uses a static permittivity of 7.7.", "Only its likeliest places were calculated, so a lower one may have been missed. Only the nearest neighbours are listed, so longer bonds may be left out. HSE06 often makes so wide a gap too narrow, by a few tenths of an eV or, in the widest, by over 2 eV, so levels may lie further from one edge or both than is given, and one just inside the true gap may be missed. The edges' error also passes into the formation energies of charged states, and of those with a shallow or localised carrier.", "The remaining notes are on the crystal's structure and ground state.", "The gap in r²SCAN is typically 20 to 30% too narrow, by our tests."], "caution": "Some of these results are doubtful; see the notes after them.", "values": {"host_band_gap_eV": 5.77, "stable_charges": [2, 1, 0], "further_charges_may_be_stable": true, "transition_levels": [{"charges": "+2/+1", "above_valence_band_eV": 4.3, "below_conduction_band_eV": 1.47}, {"charges": "+1/0", "above_valence_band_eV": 4.96, "below_conduction_band_eV": 0.81}], "formation_energy_with_fermi_level_at_valence_band_top_eV": {"+2": -2.65, "+1": 1.65, "0": 6.61}, "formation_energy_with_fermi_level_in_mid_gap_eV": 3.12, "growth_for_these_energies": {"favours_the_defect": "most", "chemical_potentials_from_elements_at_0_K_eV": {"Mg": -0.99}, "in_equilibrium_with": ["elemental Si", "solid MgSiN₂ from the Materials Project"]}, "unpaired_electrons": {"+2": 0, "+1": 1, "0": 0}, "capture_of_a_carrier": {"charge_before": 1, "captures": "hole", "zero_phonon_line_eV": 4.3, "relaxation_energy_eV": 0.76, "mean_phonon_energy_meV": 73, "huang_rhys_factor": 10.3, "classical_barrier_to_nonradiative_capture_eV": 4.14, "emission_peak_if_radiative_eV": 3.54, "emission_width_at_300_K_eV": 0.59}}, "structure": {"cell": {"a": 7.606, "c": 2.906}, "sites": [["Si", "6h", 0.1755, 0.4061, 0.25], ["N", "2c", "1/3", "2/3", 0.25], ["N", "6h", 0.3303, 0.2991, 0.25]], "relaxed_in": "r²SCAN", "starting_structure": "a measured one from the Crystallography Open Database"}, "ground_state": {"method": "r²SCAN", "program": "our DFT code", "energy_above_hull_meV_per_atom": 0, "magnetic_order": "none"}, "notes_on_the_results": {"notes": ["Aligned by the mean electrostatic potential, HSE06's valence-band top lies 0.68 eV below r²SCAN's, and its conduction-band bottom 0.11 eV above r²SCAN's, whose gap is 4.98 eV with the supercell's settings. Unless it is said below, a deep level stays put while those edges move, so its depth changes by that edge's shift.", "With r²SCAN, VASP also relaxed the states that are stable or nearly so in a larger supercell, of 168 atoms whose images lie 13.2 Å apart, and corrected them likewise. That changed their energies by +0.05 eV at +2, +0.02 eV at +1 and +0.03 eV at 0. The results include those changes, while the structures, the relaxation that follows a capture and any other state's energy are the first cell's. Counting from the valence-band top, the first cell alone gave (+2/+1) at 4.33 eV; (+1/0) at 4.95 eV.", "At a charge of +2, it has 6 N at 2.38 Å and 6 Si at 2.84 Å. At a charge of +1, with one unpaired electron and 46% of the atoms' spin on one Mg, it has 6 N at 2.49 Å and 6 Si at 2.84 Å. At a charge of 0, it has 6 N at 2.57 to 2.66 Å and 6 Si at 2.81 to 2.85 Å.", "From its element at 0 K, whatever else that would form, it costs 0.99 eV less.", "At a charge of +1 the defect can capture a hole from the valence-band top, which frees 4.30 eV. The atoms then move, by 1.2 amu^½ Å in mass-weighted distance, and give 0.76 eV to phonons, so the emission peaks at 3.54 eV. Of that relaxation, 0.27 eV is the correction for the cell's size, mostly for the ions' polarisation beyond it. The motion and its forces are only those within the cell. By the forces that set off that motion, the phonons' mean energy is 73 meV, and so the Huang–Rhys factor is 10. That makes the band 0.56 eV wide at half its height in the cold, and 0.59 eV at 300 K. The two states' parabolas cross 4.1 eV up, which is the classical barrier to capture without light. Any error in HSE06's gap passes into these energies. Stiff modes rule the phonons' mean energy, so the Huang–Rhys factor is a lower bound. The hole is taken from its band's edge, though by this method it first traps itself in this crystal, by 0.16 eV, which would lower the zero-phonon line by as much. In our tests in GaN, this method's emission peaks were 0.15 to 0.9 eV too low.", "No run was made at a negative charge, since the search stops where PBEsol shows no level of the defect's own for more electrons, so such a state isn't ruled out.", "N₂ is taken as no richer than at 1000 K and 1 bar, and all else is at 0 K. With the Fermi level less than 1.32 eV above the valence-band top its energy is below zero, so it would form until it had pushed the Fermi level back.", "The functionals r²SCAN and HSE06 agree that this defect can turn positive (a donor level), and that it is stable at a charge of +2, +1 and 0. A level counts here however deep it is, and needn't dope the crystal. Further charges may be stable in each. Of the levels that can be compared, (+1/0) differs most: r²SCAN and HSE06 put it 86% and 82% of the way up their gaps, and differ by 4% of the gap. These results aren't independent: the hybrid starts from r²SCAN's structures and spins and tries no other charge, and r²SCAN takes HSE06's band edges. The defect wasn't calculated in DD-RSH-CAM.", "Across a series of dopants between the atoms in this crystal, r²SCAN, HSE06 and DD-RSH-CAM mostly agree on the trend of the levels that all three give as values. Among 9 dopants, 57 pairs of those levels have the same charges and lie at least 5% of the gap apart in some functional, and all three put 56 of these pairs in the same order. That leaves out any level that one of them doesn't settle, on which they may agree less. On whether a dopant can turn positive, negative, both or neither anywhere in the gap, they agree for 9 of the 9 whose stable charges all three give."]}, "run_times": {"this_property": ["Our DFT code, r²SCAN single point (14 atoms, 72 k-points): 5 s on 4 vCPUs (AMD EPYC).", "Our DFT code, HSE06 single point with band energies (14 atoms, 63 k-points, bands at 6 k-points): 34 s on 16 vCPUs (AMD EPYC).", "Our DFT code, r²SCAN single point with band energies (14 atoms, 160 k-points, bands at 4 k-points): 6 s on 4 vCPUs (AMD EPYC).", "Our DFT code, r²SCAN DFPT Γ-point phonons, permittivity and Born charges with their ground state (14 atoms, 72 k-points, further k-points of its own for the field's response): 18 s on 16 vCPUs (AMD EPYC).", "pydefect, finite-size charge corrections, 11 runs: 2 to 4 s each on 4 vCPUs, summing to 26 s.", "Its runs, timed or not, include those on the perfect crystal, and any on an element, but not those behind its hull of competing phases."]}}